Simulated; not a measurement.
{"formula": "Be2SiO4", "space_group": "R-3", "property": "relaxed structure and ground state", "method": {"name": "AM05", "program": "VASP 6.6.1", "in_general": "The crystal is relaxed with density functional theory in VASP, a plane-wave PAW code, using AM05, a GGA functional, with spin. DFT starts from a learned potential's guess (PET-MAD or PET-OMat) where that lies near the starting structure, and from the starting structure too where the guess goes far. A few collinear magnetic orders are tried wherever a moment survives, and the relaxation keeps the starting symmetry unless such an order lowers it. All this is at 0 K, for perfectly ordered crystals, without zero-point energy, spin–orbit coupling, a Hubbard U or long-range dispersion forces. VASP gives the energies, forces and stresses, and our own optimiser moves the atoms and the cell, with the stress corrected for the finite cutoff."}, "values": {"volume_Å3_per_atom": 8.91, "density_g_per_cm3": 2.93, "band_gap_eV": 5.96, "least_direct_gap_eV": 6.01, "magnetic_order": "none"}, "structure": {"cell": {"a": 12.52, "c": 8.27}, "sites": [["Be", "18f", 0.0159, 0.2101, 0.4156], ["Be", "18f", 0.0175, 0.2118, 0.0844], ["Si", "18f", 0.0161, 0.2117, 0.75], ["O", "18f", 0.0002, 0.6674, 0.5834], ["O", "18f", 0.0869, 0.2088, 0.5845], ["O", "18f", 0.088, 0.2094, 0.2497], ["O", "18f", 0.088, 0.21, 0.9155]], "relaxed_in": "AM05", "starting_structure": "a measured one from the Crystallography Open Database", "before_relaxation": {"space_group": "R-3", "cell": {"a": 12.472, "c": 8.251}, "sites": [["Be", "18f", 0.0159, 0.2102, 0.4156], ["Be", "18f", 0.0178, 0.2119, 0.0846], ["Si", "18f", 0.016, 0.2116, 0.7499], ["O", "18f", 0.0001, 0.6672, 0.5834], ["O", "18f", 0.0866, 0.2089, 0.5849], ["O", "18f", 0.0885, 0.2097, 0.2497], ["O", "18f", 0.0878, 0.2101, 0.915]]}}, "measured": ["Measured at an unlisted temperature: a = 12.472 Å and c = 8.251 Å (Downs and Gibbs, American Mineralogist 72, 769, 1987; COD 9001088). The relaxed volume is 1.0% larger. In the measured cell, the relaxed fractional coordinates put every atom within 0.01 Å of its measured place."], "notes_on_the_results": {"notes": ["Relaxed Be₂SiO₄: space group R-3, 42 atoms in the primitive cell, 8.91 Å³ per atom, 2.93 g/cm³", "Neighbours: Be1 and Be2 have 4 O at 1.64 to 1.66 Å [BeO₄ tetrahedron, angles 108 to 114°]. Si has 4 O at 1.64 Å [SiO₄ tetrahedron]. O1, O2, O3 and O4 have 1 Si at 1.64 Å and 2 Be at 1.64 to 1.66 Å. The shortest Be–Be distance is 2.74 Å, Be–Si 2.77 Å and Si–Si 3.73 Å.", "Elemental O couldn't be calculated in AM05, so there is no formation energy.", "Magnetism: no moments survive from a start with parallel spins.", "Band gap (AM05): 5.96 eV, indirect, from a point near k = (0, 0, 0.32) to Γ. At their nearest, the two edges' k-points lie 0.24 Å⁻¹ apart. The least direct gap is 6.01 eV, at Γ. Here k is in the reciprocal axes of the conventional cell."]}, "run_times": {"this_calculation": ["The learned potential PET-MAD, first guess at the structure, which DFT may not use (42 atoms): 22 s on 4 vCPUs (AMD EPYC).", "VASP, AM05 single point, 2 runs (42 atoms): 70 s (4×4×4 k-mesh) and 75 s (3×3×3 k-mesh, spin-polarised, light settings) on 32 vCPUs.", "The learned potential PET-OMat, finite-difference Hessian to precondition DFT's relaxation (42 atoms): 11 s on 4 vCPUs (AMD EPYC).", "VASP, AM05 relaxation (42 atoms, 3×3×3 k-mesh, 3 steps): 94 s on 32 vCPUs (Intel Xeon).", "VASP, AM05 single point with band energies (42 atoms, 3×3×3 k-mesh, bands at 61 k-points): 6.5 min on 32 vCPUs (AMD EPYC).", "Together these used 5.6 vCPU-hours."]}}